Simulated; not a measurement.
{"material": "amorphous Zn₅₇Mg₁₇Ga₁₆In₁₀ oxide", "family": "amorphous oxide semiconductors", "design": {"base": "Zn", "second": "Mg", "second_percent": 17, "third": "Ga", "third_percent": 16, "fourth": "In", "fourth_percent": 10}, "nominal_atomic_percent": {"Ga": 7.51, "In": 4.69, "Mg": 7.98, "O": 53.05, "Zn": 26.76}, "method": "One cell of this glass, which learned potentials quenched from the melt and DFT then relaxed. One cell's values scatter about the glass's. Springs kept the hot anions from pairing. So fast a quench leaves more disorder than a real glass has, and the composition may really crystallise or unmix. VASP then calculated the cells in r²SCAN+rVV10 at one k-point, without spin. A cell counts as relaxed if no force is over 0.15 eV/Å. A learned potential proposes how the ions follow a strain or a field, and directions in which it slides are pinned. That can leave one cell's modulus a fifth too high. The moduli are Voigt's averages, an upper bound. Neighbours are counted within 1.32 times the cation's usual distance to its three nearest anions, and their means are over the cations. The mean bond length averages each kind of bond's median. The formation energy is from the elements' crystals and molecules, whose runs had their own cutoff and k-meshes, with no correction. The electrons' responses are plain r²SCAN's. ε∞ is from our DFT code, by perturbation theory on a 3×3×3 mesh, with the cells as VASP had relaxed them. The ions' part of κ is VASP's, with Born charges from a finite field at one k-point. The spectrum is VASP's, of independent electrons on a 3×3×3 mesh, with the empty bands raised by HSE06's shift. Tauc's line is fitted where α is 30,000 to 200,000 per cm, and no gap is given where it ends well below the cells' lowest transitions. The index is at 633 nm, from our DFT code's ε∞, with that spectrum's dispersion.", "check_against_measurements": {"summary": "Against measurements on dense films and bulk glasses of oxides and oxynitrides, this method's mean error, and its root-mean-square error in a change, were: density 1% low and 5% (45 cases); Young's modulus 18% low and 21% (29 cases); index 1% high and 3% (34 cases); dielectric constant κ 3% low and 37% (76 cases); Tauc gap 13% low and 23% (31 cases, and 1 with no value). Over amorphous materials of all sorts, they were 1% high and 2% for 50 bond lengths, and 1% high and 13% for 53 coordination numbers. No formation energy or thermal conductivity was compared. Those cases had ε∞ from VASP's finite field at one k-point, so the index and κ with our DFT code's ε∞ haven't been compared with measurements.", "properties": {"density": {"bar": "met", "least_change_taken_as_resolved": "12%"}, "Young's modulus": {"bar": "missed, with an error in a change of 21% (23% among films), against a bar of 11% and 64% for predicting no change", "least_change_taken_as_resolved": "26%"}, "refractive index": {"bar": "missed, with an error in a change of 4.1% among films, against a bar of 3.5% and 19% for predicting no change", "least_change_taken_as_resolved": "7%"}, "dielectric constant κ": {"bar": "missed, with an error in a change of 37% (45% among films), against a bar of 15% and 90% for predicting no change", "least_change_taken_as_resolved": "57%"}, "mean bond length": {"bar": "missed, with an error in a change of 2.7% among films, against a bar of 2% and 22% for predicting no change", "least_change_taken_as_resolved": "4%"}, "mean coordination number": {"bar": "missed, with an error in a change of 13% (15% among films), against a bar of 10% and 69% for predicting no change", "least_change_taken_as_resolved": "17%"}}}, "atoms_in_the_cell": {"Ga": 7, "In": 5, "Mg": 8, "O": 53, "Zn": 27}, "density_g_per_cm3": 5.125, "youngs_modulus_gpa": 95.605, "mean_coordination": 4.277, "mean_bond_length_angstrom": 1.984, "formation_energy_ev_per_atom": -1.843, "static_dielectric_constant": 11.869, "refractive_index": 2.021, "bulk_modulus_gpa": 91.557, "shear_modulus_gpa": 36.051, "electronic_dielectric_constant": 3.875, "hse06_gap_between_levels_at_gamma_ev": 2.679, "failures": [], "structure_from_the_learned_potential": {"cubic_cell_side_angstrom": 10.833, "positions_angstrom": {"Ga": [[10.586, 1.545, 4.938], [0.355, 9.09, 4.611], [3.667, 2.701, 7.731], [8.358, 5.339, 0.901], [5.308, 7.717, 9.66], [5.783, 6.757, 1.736], [2.645, 6.727, 8.878]], "In": [[2.536, 9.399, 0.348], [5.207, 4.419, 10.34], [0.17, 7.521, 1.649], [7.266, 0.514, 5.457], [7.816, 1.822, 0.605]], "Mg": [[8.317, 5.109, 8.676], [7.124, 9.726, 0.858], [5.187, 5.327, 7.248], [10.628, 6.664, 6.837], [4.032, 0.079, 5.547], [2.12, 3.826, 10.228], [4.38, 3.045, 4.658], [9.379, 0.891, 8.205]], "O": [[0.129, 0.957, 9.444], [8.473, 2.308, 9.534], [3.44, 2.137, 3.052], [1.616, 9.766, 7.805], [0.704, 5.095, 6.102], [0.796, 3.039, 0.592], [2.379, 7.819, 1.812], [3.51, 8.258, 9.603], [6.968, 4.362, 7.453], [3.222, 1.088, 7.027], [0.485, 8.946, 10.811], [7.411, 6.113, 2.271], [1.942, 8.14, 4.742], [3.88, 10.272, 3.643], [8.753, 6.585, 7.438], [8.852, 4.836, 4.686], [0.797, 7.182, 8.434], [10.198, 4.407, 8.877], [5.908, 1.932, 1.482], [7.475, 0.902, 7.446], [10.233, 8.897, 3.017], [2.048, 5.709, 10.29], [3.502, 0.097, 10.128], [4.052, 3.915, 6.402], [6.593, 0.205, 10.372], [1.615, 0.197, 1.5], [6.0, 6.468, 5.859], [6.05, 8.07, 0.477], [3.214, 6.626, 7.104], [5.464, 1.299, 4.9], [9.718, 6.423, 0.355], [6.374, 8.496, 8.431], [7.236, 4.96, 10.343], [4.212, 9.382, 6.678], [0.287, 2.908, 3.864], [5.125, 2.711, 8.961], [0.891, 0.079, 4.655], [4.808, 5.996, 9.093], [8.958, 0.84, 4.368], [5.793, 4.035, 3.677], [2.025, 3.138, 8.432], [3.293, 5.148, 3.992], [7.186, 9.227, 5.644], [6.908, 10.127, 2.78], [10.263, 8.348, 5.945], [0.614, 5.581, 2.583], [3.688, 3.07, 0.319], [4.565, 5.439, 1.317], [5.125, 7.539, 3.302], [10.609, 1.834, 6.789], [8.96, 0.101, 1.066], [9.141, 9.739, 8.386], [8.724, 3.628, 1.676]], "Zn": [[3.314, 8.437, 3.443], [7.208, 10.204, 8.759], [10.74, 4.823, 4.365], [2.344, 1.977, 1.294], [6.483, 8.69, 3.961], [2.233, 0.49, 3.355], [1.341, 0.892, 7.832], [5.69, 8.208, 6.63], [0.136, 5.951, 9.807], [0.418, 3.656, 7.364], [8.978, 10.378, 2.931], [4.707, 3.463, 2.105], [10.362, 2.769, 9.954], [7.793, 5.567, 6.05], [10.706, 3.674, 2.124], [2.438, 8.424, 6.579], [4.918, 1.297, 10.534], [2.606, 5.839, 2.304], [8.608, 8.498, 6.944], [2.58, 5.357, 5.758], [5.3, 0.685, 2.944], [3.534, 10.16, 8.366], [6.966, 2.611, 8.172], [5.092, 5.783, 4.311], [0.098, 9.019, 8.806], [10.771, 0.008, 0.329], [7.645, 4.303, 3.367]]}}, "structure_relaxed_by_dft": {"cubic_cell_side_angstrom": 10.783, "positions_angstrom": {"Ga": [[10.545, 1.557, 4.921], [0.358, 9.043, 4.604], [3.634, 2.718, 7.697], [8.336, 5.3, 0.927], [5.312, 7.679, 9.625], [5.787, 6.715, 1.735], [2.664, 6.694, 8.863]], "In": [[2.513, 9.337, 0.369], [5.205, 4.367, 10.284], [0.171, 7.473, 1.639], [7.231, 0.504, 5.399], [7.778, 1.819, 0.592]], "Mg": [[8.264, 5.101, 8.656], [7.118, 9.689, 0.868], [5.127, 5.342, 7.205], [10.574, 6.646, 6.8], [3.999, 0.082, 5.532], [2.089, 3.867, 10.214], [4.362, 3.013, 4.639], [9.323, 0.891, 8.159]], "O": [[0.131, 0.943, 9.374], [8.422, 2.282, 9.471], [3.452, 2.086, 3.016], [1.614, 9.714, 7.777], [0.704, 5.099, 6.061], [0.797, 2.971, 0.562], [2.366, 7.777, 1.815], [3.519, 8.255, 9.575], [6.894, 4.375, 7.451], [3.169, 1.105, 6.987], [0.475, 8.878, 10.753], [7.41, 6.077, 2.318], [1.921, 8.041, 4.747], [3.855, 10.206, 3.645], [8.716, 6.543, 7.407], [8.83, 4.719, 4.7], [0.829, 7.141, 8.371], [10.134, 4.406, 8.845], [5.88, 1.97, 1.448], [7.437, 0.886, 7.388], [10.186, 8.844, 3.007], [2.016, 5.75, 10.335], [3.421, 0.153, 10.132], [4.033, 3.916, 6.353], [6.543, 0.178, 10.323], [1.575, 0.154, 1.518], [5.988, 6.441, 5.813], [6.076, 8.036, 0.484], [3.248, 6.589, 7.072], [5.423, 1.297, 4.896], [9.641, 6.431, 0.343], [6.384, 8.424, 8.374], [7.202, 4.929, 10.322], [4.199, 9.364, 6.688], [0.369, 2.895, 3.852], [5.099, 2.669, 8.916], [0.901, 0.075, 4.676], [4.755, 5.962, 9.074], [8.917, 0.885, 4.324], [5.769, 3.995, 3.663], [2.021, 3.231, 8.41], [3.271, 5.108, 3.923], [7.153, 9.185, 5.611], [6.88, 10.111, 2.782], [10.199, 8.335, 5.947], [0.595, 5.533, 2.539], [3.65, 3.096, 0.319], [4.561, 5.414, 1.291], [5.097, 7.493, 3.287], [10.55, 1.85, 6.771], [8.908, 0.091, 1.045], [9.091, 9.7, 8.36], [8.699, 3.574, 1.677]], "Zn": [[3.294, 8.372, 3.452], [7.16, 10.158, 8.706], [10.71, 4.825, 4.318], [2.38, 1.848, 1.138], [6.444, 8.648, 3.933], [2.214, 0.523, 3.351], [1.318, 0.874, 7.763], [5.65, 8.17, 6.584], [0.117, 5.962, 9.753], [0.411, 3.673, 7.324], [8.962, 10.345, 2.916], [4.64, 3.478, 2.103], [10.309, 2.754, 9.885], [7.759, 5.517, 6.019], [10.694, 3.595, 2.109], [2.437, 8.379, 6.571], [4.91, 1.288, 10.485], [2.604, 5.789, 2.212], [8.526, 8.452, 6.933], [2.572, 5.364, 5.692], [5.246, 0.707, 2.92], [3.506, 10.131, 8.372], [6.929, 2.597, 8.083], [5.069, 5.74, 4.283], [0.087, 8.973, 8.759], [10.711, 0.002, 0.304], [7.622, 4.218, 3.367]]}}, "run_times": ["r²SCAN response to a field in our DFT code, 4 runs (98 to 100 atoms): 25 to 36 s each on one H100."]}